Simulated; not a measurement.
{"formula": "Li3Co4O8", "space_group": "R-3m", "property": "effective masses", "method": {"name": "r²SCAN+U without spin–orbit coupling or phonons, as the bare bands' conductivity masses, averaged over each edge's carriers at 300 K", "program": "The DFT code and BoltzTraP2 26.3.1"}, "notes": ["A carrier's mass is the harmonic mean over directions.", "The distance to the next band is the least at one k-point, among the states within 0.1 eV of the edge.", "The moments are held in their order, which a real crystal may have lost at 300 K. Another order, even of nearly the same energy, can halve or double a heavy mass.", "Values are capped at 50 mₑ. A heavier mass is only rough, and the interpolation's noise can make it far too light.", "These masses can depend strongly on the U, and with the same U two codes differed by a quarter in one of our tests. Real carriers in such a crystal may hop as small polarons, which are left out.", "The remaining notes are on the crystal's structure and ground state.", "In our tests on oxides, the gap in r²SCAN with a U missed measured ones by 0.5 eV on average, and was about as often too wide as too narrow.", "r²SCAN+U can choose the wrong magnetic order, or give one to a crystal that really has none."], "caution": "Some of these results are doubtful; see the notes after them.", "values": {"electron_mass_mₑ": 11, "electron_masses_by_direction_mₑ": {"in the ab plane": 7.2, "along c": "over 50"}, "electron_density_of_states_mass_mₑ": 7.8, "effective_density_of_conduction_states_at_300_K_per_cm3": 5.5e+20, "distance_to_the_next_conduction_band_of_its_spin_eV": 0.42, "hole_mass_mₑ": 4.6, "hole_masses_by_direction_mₑ": {"in the ab plane": 4.7, "along c": 4.5}, "hole_density_of_states_mass_mₑ": 8.0, "effective_density_of_valence_states_at_300_K_per_cm3": 5.7e+20, "distance_to_the_next_valence_band_of_its_spin_eV": 0.11}, "structure": {"cell": {"a": 5.602, "c": 14.161}, "sites": [["Li", "9d", 0.5, 0, 0.5], ["Co", "3a", 0, 0, 0], ["Co", "9e", 0.5, 0, 0], ["O", "6c", 0, 0, 0.2605], ["O", "18h", 0.1629, 0.8371, 0.0702]], "relaxed_in": "r²SCAN+U (U = 2.3 eV on Co)", "starting_structure": "a calculated one from the Alexandria database"}, "ground_state": {"method": "r²SCAN+U", "program": "dft", "energy_above_hull_meV_per_atom": 18, "magnetic_order": "antiferromagnetic"}, "notes_on_the_results": {"notes": ["Electrons: 7.22 mₑ in the ab plane and 600 along c, with a harmonic mean of 10.8. Their density-of-states mass, with all bands and valleys, is 7.79 mₑ. At the edge's own wavevector, the next band of its spin lies 0.99 eV higher. Among the states within 0.1 eV of the edge, that vertical distance falls to about 0.42 eV.", "The gap of these bands, 1.57 eV, is well under HSE06's, 2.62, but HSE06 can overstate the gaps of such compounds, so either may be the nearer.", "The magnetic cell is twice as large as the crystal's primitive cell. That folds the bands, so the next band can be the same one, brought from another wavevector."], "on_the_method": {"known_error": "We have no test on magnets or on bands as narrow as its electrons' and holes', whose masses depend strongly on the functional and the U, and whose real carriers often hop as small polarons."}}, "run_times": {"this_property": ["r²SCAN+U single point with band energies, 5 runs (30 atoms, 200 k-points, spin-polarised): from 9 s (bands at 32 k-points) to 2.0 min (bands at 320 k-points) on 16 vCPUs, summing to 4.4 min.", "BoltzTraP2, band interpolation and Boltzmann transport (30 atoms, 24 bands, 262 irreducible k-points): 8 s on 4 vCPUs (AMD EPYC).", "Together these used 71 vCPU-minutes."]}}